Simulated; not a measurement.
{"material": "amorphous Ta₄₂Hf₃₉Al₁₉ oxide", "nominal_atomic_percent": {"Al": 6.1, "Hf": 12.52, "O": 67.9, "Ta": 13.48}, "how_its_cells_were_made": "The learned potential PET-MAD-S 1.6 cooled 6 melts of about 102 atoms (starting temperature 4300 to 4500 K) at 95 to 99 K/ps, with its pressure corrected to DFT's, to 45% of their starting temperature, and then to 300 K in a few ps. VASP, in r²SCAN+rVV10 without spin, then relaxed each glass's atoms and volume at 0 K. Springs kept the hot anions from pairing. So fast a quench leaves more disorder than a real glass has, and the composition may really crystallise or unmix.", "cell": "Number 4 of 6. One cell's values scatter about the glass's.", "atoms_in_the_cell": {"Al": 6, "Hf": 13, "O": 70, "Ta": 14}, "structure": {"method": "A learned potential's quench, last relaxed in r²SCAN+rVV10 by our DFT code.", "cubic_cell_side_angstrom": 11.081, "positions_angstrom": {"Al": [[8.22, 8.02, 4.02], [1.52, 0.99, 7.82], [0.82, 1.06, 2.84], [10.79, 7.74, 10.04], [4.04, 5.86, 6.92], [1.38, 9.58, 4.63]], "Hf": [[10.83, 9.52, 1.56], [7.75, 4.52, 2.85], [0.26, 3.91, 0.75], [10.15, 2.29, 5.67], [8.77, 4.27, 8.69], [1.69, 3.81, 3.68], [3.29, 10.57, 1.29], [4.49, 8.33, 4.45], [7.38, 6.76, 0.01], [2.77, 3.24, 6.6], [3.63, 0.42, 4.83], [2.28, 7.26, 2.39], [6.75, 6.58, 6.17]], "O": [[3.2, 1.43, 0.39], [10.5, 4.3, 9.87], [3.16, 6.86, 4.05], [8.72, 7.08, 5.54], [10.99, 5.75, 7.52], [5.87, 3.26, 2.34], [6.41, 4.82, 4.46], [2.99, 9.51, 5.36], [1.05, 8.72, 3.16], [0.28, 7.38, 1.29], [5.71, 7.63, 10.26], [1.09, 5.3, 2.37], [7.13, 8.47, 1.25], [0.1, 9.29, 10.74], [4.9, 10.09, 8.23], [11.05, 9.34, 5.65], [4.22, 3.02, 8.17], [1.76, 0.14, 4.07], [4.03, 0.79, 2.74], [2.78, 1.15, 6.56], [3.58, 4.39, 2.97], [1.42, 10.21, 7.98], [3.36, 9.44, 10.63], [8.81, 10.29, 7.7], [6.99, 5.39, 1.29], [3.65, 8.96, 2.5], [9.88, 3.54, 7.19], [7.25, 1.3, 0.71], [5.35, 10.89, 0.92], [1.34, 10.9, 1.54], [5.64, 5.31, 7.5], [4.07, 4.55, 5.69], [9.0, 10.49, 0.8], [6.92, 8.2, 7.38], [2.59, 5.19, 7.69], [1.16, 4.02, 5.64], [9.23, 7.06, 10.54], [4.72, 7.26, 6.18], [5.29, 10.28, 4.64], [7.1, 10.02, 9.84], [10.27, 0.33, 2.69], [5.68, 1.77, 4.31], [10.16, 2.27, 0.5], [3.21, 2.55, 4.6], [3.29, 6.83, 0.77], [7.27, 2.97, 8.57], [6.45, 7.67, 4.37], [4.99, 3.02, 10.51], [1.56, 2.8, 8.29], [10.94, 6.3, 4.47], [2.78, 0.73, 9.14], [10.61, 8.29, 8.33], [3.19, 7.91, 8.55], [8.44, 2.62, 2.74], [9.31, 4.15, 4.79], [1.93, 3.89, 10.54], [0.31, 2.25, 4.13], [4.32, 5.39, 9.69], [8.1, 9.65, 4.81], [10.99, 0.87, 7.02], [7.19, 5.21, 9.71], [9.77, 4.83, 1.76], [8.26, 5.48, 7.18], [6.55, 0.22, 6.71], [8.54, 1.32, 5.21], [8.46, 6.36, 3.2], [9.56, 8.38, 2.82], [1.26, 2.65, 2.0], [7.18, 0.14, 2.84], [1.07, 6.49, 9.85]], "Ta": [[9.87, 5.52, 5.93], [7.12, 10.17, 0.59], [4.86, 3.7, 4.07], [10.34, 6.5, 2.67], [3.96, 7.1, 10.16], [6.93, 9.93, 7.94], [10.63, 9.83, 7.36], [1.01, 4.97, 8.81], [9.03, 1.32, 1.59], [3.19, 9.82, 8.81], [5.74, 4.01, 9.02], [5.82, 1.36, 2.22], [3.21, 2.49, 10.01], [7.14, 0.1, 4.89]]}}, "density": {"method": "The volume that VASP's r²SCAN+rVV10 gave after the learned potential's quench.", "known_error": "It was 4% from the measured density (root mean square) in 45 oxide glasses and dense films.", "g_per_cm3": 7.49}, "thermal_conductivity": {"method": "Calculated by the harmonic theory of Allen and Feldman, in r²SCAN+rVV10 without spin, by our plane-wave PAW DFT code. That relaxed the cell's atoms again at its volume, to 0.003 eV/Å, and found its force constants by perturbation theory, at 500 eV and Γ. They were interpolated to 4×4×4 wavevectors, with the long-ranged forces of the Born charges. A mode's diffusivity sums its couplings to the others by the heat flux, and we gave that sum's delta function a Gaussian's standard deviation of 1.1 meV, which is four spacings of the lower half of the modes. The modes have Bose–Einstein statistics, and the structure is frozen at every temperature. Anharmonicity, the long free paths of sound waves, any electrons' heat and a film's interfaces are left out.", "known_error": "It usually reads low, and it failed its check on films. For about 55 bulk oxide glasses at room temperature, it gave a median 0.8 of the measured value, and 0.65 to 1.1 for eight in ten. About a quarter of those were measured as diffusivities, which we multiplied by our own heat capacities. For 19 oxide and nitride films the median was 0.8 too, but that range was 0.5 to 1.6, and it predicted the changes between one laboratory's films no better than assuming none. In–Zn and In–Ga–Zn oxides read 0.45 to 0.75, and no oxide of Hf or Zr could be checked. Other temperatures are nearly unchecked, and the cold values can be much lower still, as Si₃N₄'s was at 100 K.", "at_300_k_w_per_m_k": 0.715, "along_x_y_and_z_at_300_k_w_per_m_k": [0.799, 0.676, 0.671], "by_temperature_w_per_m_k": {"100 K": 0.367, "150 K": 0.493, "200 K": 0.589, "250 K": 0.661, "300 K": 0.715, "400 K": 0.787, "500 K": 0.829, "600 K": 0.855}}, "dielectric_response": {"method": "Perturbation theory in r²SCAN+rVV10 by our DFT code, on a shifted 2×2×2 mesh, with the ions' part from the harmonic modes at Γ. One soft mode can dominate that part in a cell.", "known_error": "These weren't themselves checked against measurements. In 356 oxide cells both constants were a median 2% above those of a method in VASP, whose static constant erred by about 25% against measured oxides. That one was 1.6 to 1.8 times too high for five of nine films with much La or Zr, and only 0.4 to 0.6 of the four highest measured constants, those of Nb₂O₅, SrTa₂O₆, LaLuO₃ and a bismuth borate.", "electronic_dielectric_constant": 3.93, "static_dielectric_constant": 14.3, "mean_born_charges_e": {"Al": 3.15, "Hf": 4.95, "O": -2.3, "Ta": 5.56}}, "run_times": ["r²SCAN+rVV10 relaxation, perturbation theory with a field and Allen–Feldman sums in our DFT code (103 atoms): 681 s on 16 vCPUs (AMD EPYC)."]}